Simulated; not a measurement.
{"formula": "YBr4", "space_group": "C2/m", "property": "effective masses", "method": {"name": "r²SCAN+rVV10 without spin–orbit coupling or phonons, as the bare bands' conductivity masses, averaged over each edge's carriers at 300 K", "program": "The DFT code and BoltzTraP2 26.3.1", "known_error": "We have no test on bands as narrow as its holes', whose masses depend strongly on the functional, and whose real carriers often hop as small polarons, while in our tests the electrons' masses of 12 semiconductors were 8% off HSE06's."}, "notes": ["The layers lie in the ab plane.", "A carrier's mass is the harmonic mean over directions.", "The distance to the next band is the least at one k-point, among the states within 0.1 eV of the edge.", "A density-of-states mass gives the effective density of states at 300 K, and can lie under the conductivity mass where a band isn't parabolic.", "Values are capped at 50 mₑ. A heavier mass is only rough, and the interpolation's noise can make it far too light.", "Coordinates of k are in the reciprocal axes of the conventional cell.", "The remaining notes are on the crystal's structure and ground state.", "The gap of a halide in r²SCAN+rVV10 is typically 25 to 35% too narrow, by our tests."], "structure": {"cell": {"a": 7.201, "b": 12.289, "c": 9.162, "beta": 99.18}, "sites": [["Y", "4g", 0, 0.1693, 0], ["Br", "4i", 0.0962, 0, 0.8207], ["Br", "4i", 0.3577, 0, 0.5417], ["Br", "8j", 0.1464, 0.3206, 0.8229]], "relaxed_in": "r²SCAN+rVV10", "starting_structure": "a calculated one from the Alexandria database"}, "values": {"electron_mass_mₑ": 1.8, "electron_masses_by_direction_mₑ": {"at 10° from [10−1]": 0.73, "at 4° from [101]": 3.9, "along b": "over 50"}, "electron_mass_within_layers_mₑ": 2.0, "electron_density_of_states_mass_mₑ": 4.8, "effective_density_of_conduction_states_at_300_K_per_cm3": 2.6e+20, "conduction_bottom_at": "zone-boundary point k = (0.5, 0.5, 0)", "distance_to_the_next_conduction_band_eV": 1.26, "hole_mass_mₑ": 15, "hole_masses_by_direction_mₑ": {"along [10−1]": 7.5, "at 13° from [101]": 21, "along b": 43}, "hole_mass_within_layers_mₑ": 18, "hole_density_of_states_mass_mₑ": 13, "effective_density_of_valence_states_at_300_K_per_cm3": 1.1e+21, "valence_top_at": "zone-boundary point k = (0, 0, 0.5)", "distance_to_the_next_valence_band_eV": 0.03}, "ground_state": {"method": "r²SCAN+rVV10", "program": "dft", "energy_above_hull_meV_per_atom": 54, "magnetic_order": "none"}, "notes_on_the_results": {"notes": ["Electrons, whose edge lies at the zone-boundary point k = (0.5, 0.5, 0): 0.73 mₑ at 10° from [10−1], 3.91 at 4° from [101] and 1000 along b, with a harmonic mean of 1.84. Within the layers the mass runs from 1.01 mₑ along a to 1000 along b, with a harmonic mean of 2.03, or 1.99 with the heavier counted as 50. Their density-of-states mass, with all bands and valleys, is 4.81 mₑ. At the edge's own wavevector, the next band lies 1.34 eV higher. Among the states within 0.1 eV of the edge, that vertical distance falls to about 1.26 eV."]}, "run_times": {"this_property": ["r²SCAN+rVV10 single point with band energies, 5 runs (10 atoms, 24 k-points): from 5 s (bands at 259 k-points) to 20 s (bands at 320 k-points) on 16 vCPUs, summing to 62 s.", "r²SCAN+rVV10 single point with band energies (10 atoms, 24 k-points, bands at 1 k-point): 5 s on 4 vCPUs (AMD EPYC).", "BoltzTraP2, band interpolation and Boltzmann transport (10 atoms, 3 bands, 557 irreducible k-points): 4 s on 4 vCPUs (AMD EPYC).", "Together these used 17 vCPU-minutes."]}}